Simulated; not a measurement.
{"material": "amorphous Ta₅₇Ga₃₁Hf₁₂ oxide", "nominal_atomic_percent": {"Ga": 9.9, "Hf": 3.83, "O": 68.05, "Ta": 18.21}, "how_its_cells_were_made": "The learned potential PET-MAD-S 1.6 cooled 6 melts of about 100 atoms (starting temperature 3900 to 4400 K) at 87 to 97 K/ps, with its pressure corrected to DFT's, to 45% of their starting temperature, and then to 300 K in a few ps. VASP, in r²SCAN+rVV10 without spin, then relaxed each glass's atoms and volume at 0 K. Springs kept the hot anions from pairing. So fast a quench leaves more disorder than a real glass has, and the composition may really crystallise or unmix.", "cell": "Number 4 of 6. One cell's values scatter about the glass's.", "atoms_in_the_cell": {"Ga": 10, "Hf": 3, "O": 66, "Ta": 18}, "structure": {"method": "A learned potential's quench, last relaxed in r²SCAN+rVV10 by our DFT code.", "cubic_cell_side_angstrom": 10.919, "positions_angstrom": {"Ga": [[4.5, 4.81, 5.49], [5.96, 10.38, 2.71], [9.42, 4.13, 9.05], [3.67, 6.46, 7.72], [10.14, 9.62, 8.76], [6.52, 2.21, 10.42], [0.86, 9.95, 0.3], [10.09, 5.92, 4.71], [10.66, 2.1, 3.76], [4.77, 3.54, 8.58]], "Hf": [[1.54, 4.1, 5.15], [10.46, 9.12, 3.35], [3.12, 9.33, 2.58]], "O": [[1.0, 6.09, 5.35], [6.85, 0.46, 3.9], [1.39, 0.41, 7.47], [7.31, 6.86, 2.53], [7.35, 4.08, 3.21], [9.75, 3.19, 10.63], [4.06, 4.7, 7.39], [0.03, 5.17, 8.77], [1.52, 2.24, 4.11], [7.46, 7.19, 0.09], [9.97, 6.99, 10.62], [7.64, 1.85, 6.04], [10.4, 0.3, 0.28], [2.68, 7.83, 3.78], [1.86, 7.13, 7.72], [9.19, 5.06, 1.53], [0.77, 9.08, 9.63], [8.52, 9.34, 4.32], [10.82, 4.17, 4.03], [5.89, 9.3, 5.88], [3.75, 10.33, 8.5], [10.21, 1.34, 5.65], [3.67, 8.21, 0.9], [10.03, 7.06, 3.12], [8.91, 4.76, 5.66], [8.21, 1.29, 1.42], [5.13, 8.74, 3.21], [4.29, 0.17, 2.59], [0.76, 2.07, 9.23], [1.11, 9.19, 1.91], [0.9, 3.32, 6.8], [6.14, 4.12, 5.82], [0.51, 8.8, 5.09], [10.49, 2.54, 1.93], [4.23, 0.81, 5.47], [4.8, 2.07, 0.09], [2.03, 0.46, 10.86], [1.9, 6.51, 10.47], [10.0, 7.83, 8.2], [4.85, 5.52, 3.75], [7.15, 3.52, 0.58], [3.51, 2.18, 8.51], [3.72, 6.58, 5.87], [6.69, 7.0, 5.26], [3.41, 3.41, 5.01], [9.68, 0.34, 8.21], [7.66, 0.83, 9.88], [6.07, 0.27, 7.74], [7.34, 8.02, 7.87], [8.22, 10.39, 6.52], [8.67, 9.35, 9.87], [10.07, 0.18, 3.48], [4.42, 7.11, 9.21], [8.75, 2.27, 3.8], [9.21, 2.69, 7.94], [3.84, 5.33, 1.4], [8.23, 5.48, 8.92], [1.94, 3.13, 0.53], [3.87, 2.7, 2.56], [9.23, 7.31, 5.74], [3.14, 9.18, 6.25], [9.25, 9.02, 1.57], [6.72, 9.98, 1.13], [2.2, 10.8, 3.7], [6.47, 2.76, 8.62], [4.32, 4.53, 10.11]], "Ta": [[10.92, 1.78, 7.34], [2.54, 0.73, 8.97], [8.92, 6.91, 1.43], [3.29, 1.43, 3.91], [8.48, 3.26, 1.84], [0.32, 2.12, 0.18], [7.73, 1.05, 7.86], [2.04, 7.81, 5.52], [0.57, 6.87, 9.12], [5.85, 7.01, 3.63], [3.7, 6.6, 10.89], [8.36, 10.55, 0.51], [7.69, 3.6, 5.03], [4.63, 10.34, 6.68], [7.8, 8.38, 6.04], [8.51, 0.38, 4.73], [8.29, 7.28, 9.34], [3.76, 3.46, 0.84]]}}, "density": {"method": "The volume that VASP's r²SCAN+rVV10 gave after the learned potential's quench.", "known_error": "It was 4% from the measured density (root mean square) in 45 oxide glasses and dense films.", "g_per_cm3": 7.07}, "thermal_conductivity": {"method": "Calculated by the harmonic theory of Allen and Feldman, in r²SCAN+rVV10 without spin, by our plane-wave PAW DFT code. That relaxed the cell's atoms again at its volume, to 0.003 eV/Å, and found its force constants by perturbation theory, at 500 eV and Γ. They were interpolated to 4×4×4 wavevectors, with the long-ranged forces of the Born charges. A mode's diffusivity sums its couplings to the others by the heat flux, and we gave that sum's delta function a Gaussian's standard deviation of 1.1 meV, which is four spacings of the lower half of the modes. The modes have Bose–Einstein statistics, and the structure is frozen at every temperature. Anharmonicity, the long free paths of sound waves, any electrons' heat and a film's interfaces are left out.", "known_error": "It usually reads low, and it failed its check on films. For about 55 bulk oxide glasses at room temperature, it gave a median 0.8 of the measured value, and 0.65 to 1.1 for eight in ten. About a quarter of those were measured as diffusivities, which we multiplied by our own heat capacities. For 19 oxide and nitride films the median was 0.8 too, but that range was 0.5 to 1.6, and it predicted the changes between one laboratory's films no better than assuming none. In–Zn and In–Ga–Zn oxides read 0.45 to 0.75, and no oxide of Hf or Zr could be checked. Other temperatures are nearly unchecked, and the cold values can be much lower still, as Si₃N₄'s was at 100 K.", "at_300_k_w_per_m_k": 0.662, "along_x_y_and_z_at_300_k_w_per_m_k": [0.614, 0.685, 0.688], "by_temperature_w_per_m_k": {"100 K": 0.352, "150 K": 0.467, "200 K": 0.552, "250 K": 0.615, "300 K": 0.662, "400 K": 0.723, "500 K": 0.759, "600 K": 0.781}}, "dielectric_response": {"method": "Perturbation theory in r²SCAN+rVV10 by our DFT code, on a shifted 2×2×2 mesh, with the ions' part from the harmonic modes at Γ. One soft mode can dominate that part in a cell.", "known_error": "These weren't themselves checked against measurements. In 356 oxide cells both constants were a median 2% above those of a method in VASP, whose static constant erred by about 25% against measured oxides. That one was 1.6 to 1.8 times too high for five of nine films with much La or Zr, and only 0.4 to 0.6 of the four highest measured constants, those of Nb₂O₅, SrTa₂O₆, LaLuO₃ and a bismuth borate.", "electronic_dielectric_constant": 4.0, "static_dielectric_constant": 14.9, "mean_born_charges_e": {"Ga": 3.18, "Hf": 4.99, "O": -2.31, "Ta": 5.86}}, "run_times": ["r²SCAN+rVV10 relaxation, perturbation theory with a field and Allen–Feldman sums in our DFT code (97 atoms): 685 s on 16 vCPUs (AMD EPYC)."]}